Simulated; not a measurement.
{"formula": "TaRhS4", "space_group": "Pmn2_1", "property": "refractive index and optical absorption", "method": {"name": "r²SCAN+rVV10 by independent particles, moved to HSE06's gap, without excitons, local fields, phonons or spin–orbit coupling", "program": "dft", "known_error": "In our tests on 54 crystals with direct gaps over 1.2 eV, it missed the refractive index measured below the gap by 3% on average, while Abbe numbers were about a quarter too high, and absorption near the edge was often only half the measured."}, "notes": ["Local fields would lower the index and the absorption most for light polarised perpendicular to its layers. In our tests on four layered semiconductors, that index less the one within the layers was 0.2 to 0.6 too high, so a large birefringence may be half the real one, and a small one many times too small or of the wrong sign.", "The onsets share the error of HSE06's gap. In our tests on 13 compounds of Ru, Rh or Os without moments, to which it gave under 2.3 eV, HSE06's gap was always wider than the measured one, by 0.35 eV on average.", "Coordinates of k are in the reciprocal axes of the conventional cell."], "caution": "Some of these results are doubtful; see the notes after them.", "structure": {"cell": {"a": 3.447, "b": 11.398, "c": 11.79}, "sites": [["Rh", "2a", 0, 0.0347, 0], ["Rh", "2a", 0, 0.2357, 0.498], ["Ta", "2a", 0, 0.5527, 1.001], ["Ta", "2a", 0, 0.7535, 0.4986], ["S", "2a", 0, 0.057, 0.3955], ["S", "2a", 0, 0.1907, 0.8635], ["S", "2a", 0, 0.3528, 0.1108], ["S", "2a", 0, 0.3907, 0.636], ["S", "2a", 0, 0.5535, 0.3899], ["S", "2a", 0, 0.7018, 0.8675], ["S", "2a", 0, 0.8563, 0.102], ["S", "2a", 0, 0.9039, 0.6311]], "relaxed_in": "r²SCAN+rVV10", "starting_structure": "a guess, made by putting other elements into another crystal's structure, and relaxing or resizing it with learned potentials"}, "values": {"refractive_index_at_long_wavelengths": 3.47, "electronic_permittivity": 12.0, "refractive_index_at_589_nm": 3.51, "refractive_index_at_589_nm_by_polarisation": {"along a": 3.18, "along b": 4.05, "along c": 3.23}, "birefringence_at_long_wavelengths": 0.96, "birefringence_at_589_nm": 0.87, "abbe_number": null, "onset_of_direct_absorption_at_1_per_μm_eV": 1.06, "onset_above_band_gap_eV": 0.06, "onset_of_direct_absorption_at_10_per_μm_eV": 1.52, "direct_absorption_at_589_nm_per_μm": 8.3, "efficiency_of_an_ideal_solar_cell_0.5_μm_thick_by_direct_absorption_percent": 29.8}, "ground_state": {"method": "r²SCAN+rVV10", "program": "dft", "energy_above_hull_meV_per_atom": 0, "magnetic_order": "none"}, "notes_on_the_results": {"notes": ["Every transition is moved up by 0.45 eV, which makes the least direct gap 1.03 eV, as in HSE06. The band gap in HSE06 is 1.01 eV, and without phonons nothing is absorbed between the two.", "The transition across r²SCAN+rVV10's least direct gap, at the zone-boundary point k = (0, 0.5, 0), is forbidden or nearly so: its Kane energy 2|p|²/m is under 0.01 eV. The first transition at that point whose mean Kane energy is 1 eV or more lies 0.47 eV higher.", "The polarisations' onsets lie close together: their spread, from where one reaches 1 per μm to where all do, is 0.02 eV.", "Up to 8 eV, the mean ε₂, smoothed, has peaks of 6.2 at 1.6 eV, 14 at 3.6 eV and 8.2 at 6.1 eV.", "Light of 589 nm lies above the direct gap, so the index there is the real part of a complex one, which we haven't tested and which can change fast with the wavelength. The mean index rises by 0.6168 from 656 to 486 nm, for an Abbe number of 4.1, which doesn't count, since the crystal absorbs at or near those wavelengths.", "Sunlight (AM1.5G) offers 47.8 mA/cm² above the band gap of 1.01 eV, of which a film 500 nm thick on a mirror, with no reflection at its front, absorbs 45.3. With only the radiative loss of a perfect absorber with that gap, a film's efficiency would be 29.8%.", "The remaining notes are on the crystal's structure and ground state.", "At its size, the gap in r²SCAN+rVV10 is typically 20 to 40% too narrow, by our tests, and can be under half the real one."]}, "run_times": {"this_property": ["HSE06 single point with band energies (24 atoms, 32 k-points, bands at 1 k-point): 67 s on 32 vCPUs (AMD EPYC).", "HSE06 single point (24 atoms, 32 k-points): 76 s on 32 vCPUs (AMD EPYC).", "r²SCAN+rVV10 single point with independent-particle optics, 2 runs (24 atoms, 90 k-points): 48 s (1 k-point for the optics, 74 empty bands) and 8.0 min (130 empty bands) on 16 vCPUs (AMD EPYC).", "Together these used 3.6 vCPU-hours."]}}